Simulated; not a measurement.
{"formula": "Ag12GaSn3", "space_group": "P4/mmm", "property": "orbital make-up of the electronic states", "method": {"name": "r²SCAN, with Löwdin's projections of the states", "program": "our DFT code", "known_error": "In our tests on 61 crystals, our DFT code and VASP agreed within 0.05 eV on a centre and 1 point on a share nine times in ten, but another choice of orbitals often changes a share by 10 to 60% of itself, and typically moves a centre by 0.1 eV, or by 0.3 for an early metal's d and 0.7 for a metal's p."}, "notes": ["Our DFT code projects the states on free atoms' orbitals, made orthogonal by Löwdin's method, and our own script averages over energy, so counts and shares are approximate.", "A shell's centre is the mean energy of the middle 80% of its filled states, over all its element's atoms, and its marks are the means around their 10% and 90% points. Its count includes its share of the bonds, so a formally empty shell has one too.", "Energies are from the Fermi level, and states are counted down to −12 eV, or −17 for Ga 4s, Ga 4p, Sn 5s and Sn 5p. A shell may have gaps between its marks, so its centre is a mean and needn't be a level. Weight in a distant band can pull a mark far out, and the centre too.", "Densities of states are of both spins, and are converged to about 5%, except beside narrow peaks and in dips. Those at the Fermi level are averaged over about 0.1 eV, so beside a steep edge they take in its tail.", "The rest of the states lies in shells that aren't named, such as most elements' outer s, or in no orbital, as between the atoms. Most metals' empty p shells aren't projected on, so their neighbours' counts and shares take in part of that weight.", "These states are calculated without spin–orbit coupling, which would split Sn 5p.", "The remaining notes are on the crystal's structure and ground state.", "r²SCAN puts grey tin, the reference for Sn, about 0.1 eV per atom too far below white tin, the metal (against the real difference in Mehl et al., arXiv:2010.07168). So a metal's formation energy can be about 0.1 eV too high for each Sn atom, as our fit to measured intermetallics also finds, with a wide scatter. That changes its energy above the hull only where elemental Sn is a competing phase."], "structure": {"cell": {"a": 4.201, "c": 16.658}, "sites": [["Ag", "1a", 0, 0, 0], ["Ag", "1b", 0, 0, 0.5], ["Ag", "2g", 0, 0, 0.2444], ["Ag", "4i", 0, 0.5, 0.1169], ["Ag", "4i", 0, 0.5, 0.3722], ["Ga", "1c", 0.5, 0.5, 0], ["Sn", "1d", 0.5, 0.5, 0.5], ["Sn", "2h", 0.5, 0.5, 0.2449]], "relaxed_in": "r²SCAN", "starting_structure": "a calculated one from the Alexandria database"}, "values": {"filled_shells": {"Ag 4d": {"electrons_per_atom": 9.8, "centre_eV": -5.03, "lower_mark_eV": -6.2, "upper_mark_eV": -3.8}, "Ga 4s": {"electrons_per_atom": 1.5, "centre_eV": -6.31, "lower_mark_eV": -8.5, "upper_mark_eV": -1.4}, "Ga 4p": {"electrons_per_atom": 2.5, "centre_eV": -3.28, "lower_mark_eV": -6.4, "upper_mark_eV": -0.4}, "Sn 5s": {"electrons_per_atom": 1.7, "centre_eV": -7.43, "lower_mark_eV": -9.5, "upper_mark_eV": -1.8}, "Sn 5p": {"electrons_per_atom": 3.1, "centre_eV": -3.34, "lower_mark_eV": -6.4, "upper_mark_eV": -0.5}}, "states_at_the_fermi_level_per_eV_per_atom": 0.29, "mean_states_per_eV_per_atom_in_ranges_from_the_fermi_level": {"−1.5 to 0 eV": 0.34, "−0.3 to 0 eV": 0.32, "0 to 0.3 eV": 0.28, "0 to 1.5 eV": 0.27}, "shares_at_the_fermi_level_percent": {"Sn 5p": 38, "Ag 4d": 13, "Ga 4p": 12, "Sn 5s": 6, "Ga 4s": 2, "the rest": 29}, "states_at_the_fermi_level_per_eV_per_atom_of_its_element": {"Ag 4d": 0.051, "Ga 4s": 0.11, "Ga 4p": 0.55, "Sn 5s": 0.089, "Sn 5p": 0.58}}, "ground_state": {"method": "r²SCAN", "program": "our DFT code", "energy_above_hull_meV_per_atom": 45, "magnetic_order": "none"}, "notes_on_the_results": {"notes": ["Within 1.5 eV of the Fermi level the density of states, per eV and atom and averaged over about 0.1 eV, is highest (0.36) at −0.75 eV. Within 1.5 eV of the Fermi level it is lowest (0.23) at the upper end of that range."]}, "run_times": {"this_property": ["Our DFT code, r²SCAN single point with density of states (16 atoms, 243 k-points, 1,024-point k-mesh for the density of states): 53 s on 16 vCPUs (Intel Xeon)."]}}